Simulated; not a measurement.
{"formula": "MgCdSe2", "space_group": "P3m1", "property": "point defect", "of": {"defect": "Al on Mg's site"}, "method": {"name": "r²SCAN+rVV10 supercell at one k-point, searched from several starting structures in PBEsol, corrected for its size, and set against HSE06's band edges", "program": "VASP 6.6.1, with our DFT code for the band edges and the permittivity, and pydefect 0.10.1 for the correction"}, "notes": ["Charges from +1 to −1 were calculated, in a supercell of 48 atoms whose images lie 11.0 Å apart. There, at one mean-value k-point, away from Γ, VASP relaxed ten defect structures with PBEsol, and then, with r²SCAN+rVV10, the best at each charge that the defect held. A relaxation stops, often at its first step in the second functional, once it is predicted to gain under 4 meV more in the first or 8 meV in the second, and that gain is counted. One that runs out of steps may have up to 50 meV left. The size correction (after Kumagai and Oba) uses a static permittivity of 7.8 to 8.2 by axis.", "Only the nearest neighbours are listed, so longer bonds may be left out.", "The remaining notes are on the crystal's structure and ground state.", "The gap in r²SCAN+rVV10 is typically 20 to 30% too narrow, by our tests."], "caution": "Some of these results are doubtful; see the notes after them.", "structure": {"cell": {"a": 4.262, "c": 6.922}, "sites": [["Mg", "1a", 0, 0, 0], ["Cd", "1b", "1/3", "2/3", 0.4932], ["Se", "1a", 0, 0, 0.6285], ["Se", "1b", "1/3", "2/3", 0.1111]], "relaxed_in": "r²SCAN+rVV10", "starting_structure": "a calculated one from the Open Quantum Materials Database"}, "values": {"host_band_gap_eV": 2.36, "stable_charges": [1, 0], "transition_levels": [{"charges": "+1/0", "above_valence_band_eV": 2.33, "below_conduction_band_eV": 0.04, "kind": "shallow donor"}], "formation_energy_with_fermi_level_at_valence_band_top_eV": {"+1": -1.47, "0": 0.85}, "formation_energy_with_fermi_level_in_mid_gap_eV": -0.29, "growth_for_these_energies": {"favours_the_defect": "most", "chemical_potentials_from_elements_at_0_K_eV": {"Al": -0.44, "Mg": -1.49}, "in_equilibrium_with": ["the phases into which the crystal would decompose, in its place", "elemental Cd", "solid CdSe from the Materials Project", "solid MgSe from the Materials Project", "solid CdAl₂Se₄ from the Materials Project"]}}, "ground_state": {"method": "r²SCAN+rVV10", "program": "our DFT code", "energy_above_hull_meV_per_atom": 13, "magnetic_order": "none"}, "notes_on_the_results": {"notes": ["Aligned by the mean electrostatic potential, HSE06's valence-band top lies 0.30 eV below r²SCAN+rVV10's, and its conduction-band bottom 0.18 eV above r²SCAN+rVV10's, whose gap is 1.88 eV with the supercell's settings. Unless it is said below, a deep level stays put while those edges move, so its depth changes by that edge's shift.", "The level (+1/0) is shallow: no deeper state of its electron was found by a search that began in PBEsol, and a hydrogen-like model with a calculated band mass of 0.17 free-electron masses binds it by roughly 0.036 eV.", "At a charge of +1, it has 4 Se at 2.43 Å, where Mg had 4 Se at 2.58 Å.", "These energies put the crystal 13 meV per atom above its competing phases of other formulas, which is within the functional's error, so it is taken as level with them, which narrows the chemical potentials' range or fixes them.", "At a charge of −1 the extra electrons spread widely from each of the search's usual starting structures that settled in PBEsol, whose conduction band lies too low. So three distorted starting structures were relaxed again at a k-point where that band lies 0.73 eV higher. The lowest structure that kept those electrons localised was relaxed in r²SCAN+rVV10 at the usual k-point, and kept them there too.", "With the Fermi level at the valence-band top, the formation energy is 4.46 eV at a charge of −1. By these runs that charge is never stable, and in a larger cell the defect may not keep it.", "With the Fermi level less than 1.47 eV above the valence-band top its energy is below zero, so it would form until it had pushed the Fermi level back."], "on_the_method": {"known_error": "Twenty donors' levels were 0.15 eV from measured ones on average, but the seven deeper than 0.1 eV were 0.4 off and the worst 1.4; formation energies were 0.5 eV off for Schottky and Frenkel pairs, nearly all in halides, and a like calculation of neutral oxygen vacancies was 0.8 eV off."}}, "run_times": {"this_property": ["Our DFT code, r²SCAN single point, 2 runs (4 atoms): 7 s (108 k-points) and 9 s (450 k-points) on 4 vCPUs (AMD EPYC).", "Our DFT code, r²SCAN single point with band energies, 2 runs (4 atoms, 108 k-points): 6 s (bands at 3 k-points) and 8 s (bands at 69 k-points) on 4 vCPUs (AMD EPYC).", "Our DFT code, HSE06 single point (4 atoms, 108 k-points): 12 s on 16 vCPUs (Intel Xeon).", "Our DFT code, r²SCAN single point with band energies (4 atoms, 240 k-points, bands at 4 k-points): 10 s on 4 vCPUs (Intel Xeon).", "Our DFT code, r²SCAN DFPT Γ-point phonons, permittivity and Born charges with their ground state (4 atoms, 196 k-points, further k-points of its own for the field's response): 58 s on 4 vCPUs (Intel Xeon).", "pydefect, finite-size charge corrections, 11 runs: 1 to 3 s each on 4 vCPUs (AMD EPYC), summing to 23 s.", "Its runs, timed or not, include those on the perfect crystal, and any on an element, but not those behind its hull of competing phases."]}}